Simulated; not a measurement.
{"formula": "Na2TlLaF8", "space_group": "Pmmm", "property": "refractive index and optical absorption", "method": {"name": "r²SCAN by independent particles, moved to HSE06's gap, without excitons, local fields, phonons or spin–orbit coupling", "program": "dft", "known_error": "In our tests on 54 crystals with direct gaps over 1.2 eV, it missed the refractive index measured below the gap by 3% on average, while Abbe numbers were about a quarter too high, and absorption near the edge was often only half the measured."}, "notes": ["If p, d or f levels of Tl form a band edge, spin–orbit coupling mixes them, which can brighten a weak or forbidden transition, though not one that parity forbids, and can shrink the spread between polarisations. r²SCAN misplaces the f levels of La, so the transitions from or to them are unreliable.", "The onsets rest on HSE06's gap, which is too narrow in such halides, and leave out excitons, which lower a real edge and so take back part of that error. In our tests on five, that gap lay from 1.5 eV under the measured edge of absorption to 0.3 above it.", "Coordinates of k are in the reciprocal axes of the conventional cell.", "The remaining notes are on the crystal's structure and ground state.", "The gap of a halide in r²SCAN is typically 25 to 35% too narrow, by our tests."], "values": {"refractive_index_at_long_wavelengths": 1.55, "electronic_permittivity": 2.4, "refractive_index_at_589_nm": 1.56, "refractive_index_at_589_nm_by_polarisation": {"along a": 1.57, "along b": 1.55, "along c": 1.57}, "birefringence_at_long_wavelengths": 0.023, "birefringence_at_589_nm": 0.025, "abbe_number": 48, "onset_of_direct_absorption_at_1_per_μm_eV": 5.29, "onset_above_band_gap_eV": 0.28, "onset_of_direct_absorption_at_10_per_μm_eV": 5.7, "direct_absorption_at_589_nm_per_μm": 0, "efficiency_of_an_ideal_solar_cell_0.5_μm_thick_by_direct_absorption_percent": 0.0}, "structure": {"cell": {"a": 3.9, "b": 5.514, "c": 7.784}, "sites": [["Na", "2q", 0, 0, 0.2343], ["Tl", "1f", 0.5, 0.5, 0], ["La", "1h", 0.5, 0.5, 0.5], ["F", "2m", 0, 0.2705, 0], ["F", "2n", 0, 0.2498, 0.5], ["F", "4v", 0.5, 0.2617, 0.2366]], "relaxed_in": "r²SCAN", "starting_structure": "a calculated one from the Alexandria database"}, "ground_state": {"method": "r²SCAN", "program": "dft", "energy_above_hull_meV_per_atom": 27, "magnetic_order": "none"}, "notes_on_the_results": {"notes": ["Every transition is moved up by 1.30 eV, which makes the least direct gap 5.10 eV, as in HSE06. The band gap in HSE06 is 5.01 eV, and without phonons nothing is absorbed between the two.", "The transition across r²SCAN's least direct gap, at a point near k = (0.04, 0, 0), is weak: its Kane energy 2|p|²/m is 0.06 eV, as a mean over polarisations (0.00 along a, 0.19 along b and 0.00 along c). The first transition at that point whose mean Kane energy is 1 eV or more lies 0.47 eV higher.", "Some polarisation reaches 1 per μm at 5.15 eV, and at 5.62 eV all of them do, a spread of 0.47 eV. By axis, it is first reached at 5.62 eV along a, 5.15 eV along b and 5.54 eV along c.", "Up to 12 eV, the mean ε₂, smoothed by 0.1 eV, has peaks of 1.7 at 6.1 eV and 1.4 at 8.1 eV."]}, "run_times": {"this_property": ["HSE06 single point with band energies (12 atoms, 32 k-points, bands at 1 k-point): 14 s on 16 vCPUs (Intel Xeon).", "r²SCAN single point with independent-particle optics (12 atoms, 96 k-points, 48-point k-mesh for the optics, 98 bands, k·p interpolation between the k-points): 74 s on 4 vCPUs (Intel Xeon).", "r²SCAN single point with independent-particle optics (12 atoms, 96 k-points, 1 k-point for the optics, 34 empty bands): 16 s on 4 vCPUs (Intel Xeon).", "Together these used 9.7 vCPU-minutes."]}}